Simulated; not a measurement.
{"material": "amorphous SiO₂/largely crystalline HfO₂ with an oxide layer of 50% Hg and 50% Sn", "family": "dipole layers between amorphous silica and largely crystalline hafnia", "design": {"dopant": "Hg", "codopant": "Sn", "share": 50}, "added_cations_1e14_per_cm2": {"Hg": 3.63, "Sn": 3.63}, "method": "Learned potentials made this structure. NEP89 quenched the two films, and PET-MAD relaxed them, and then, with every mass set to 25 u, melted the middle of the stack at 5000 K, held it at 3200 K for 4.5 ps, cooled it to 1400 K in 9 ps and then to 100 K, and relaxed it. r²SCAN at 500 eV (PAW, Γ point, dipole correction) then relaxed it for up to 12 steps, towards 0.12 eV/Å. Atoms tagged 0 stayed where the potentials put them, and those tagged 2 moved as one body. The undoped stacks' and crystalline oxides' values were calculated beforehand in the DFT code, with the same PAW files. A threshold shift is the vacuum step of a blank, which is the same stack with a layer of HfO₂, less this stack's.", "check_against_measurements": "This method missed its check: for six elements, differences between mean shifts were 0.32 V off, where 0.25 was allowed and predicting no change gives 0.44. That supports a large change's direction, and not its size. The other quantities are unchecked. No measured shift was compared for Hg. No measured shift was compared for Sn.", "limits": "There is no silicon channel, gate metal or fixed charge, and the layer was put at the interface by hand. The potentials have no explicit long-range electrostatics. PET-MAD's energies favour large dipoles more than r²SCAN's do, so it probably exaggerates differences between layers. The slab's free faces can set its gap. The melt's height is fixed by an assumed volume for each oxide, which the added thickness mostly repeats.", "note": "This is one small glass. Its step scatters from glass to glass by 0.6 to 1.2 V, depending on the layer, so only the mean of many is a prediction. A state's shares are as the DFT code divides it among the atoms, and another division would give other shares.", "zero_of_the_shifts": "The blank only adds HfO₂ to HfO₂, which should shift nothing, yet its vacuum step lies 0.26 ± 0.05 V from that of the stack with no layer, for an unknown cause. So the zero of these shifts is unsure by about that much, and those from the blank were mostly more negative than the measured ones.", "threshold_shift_of_all_cells_V": {"mean": -0.387, "standard_error": 0.074, "cells": 104, "mean_from_the_stack_with_no_layer": -0.126}, "r2SCAN": {"vacuum_step_hafnia_less_silica_eV": -0.597, "slab_gap_eV": 0.959, "highest_filled_state_shares": {"O": 0.96, "Si": 0.0, "Hf": 0.04, "Hg": 0.0, "Sn": 0.0}, "lowest_empty_state_shares": {"O": 0.42, "Si": 0.02, "Hf": 0.01, "Hg": 0.54, "Sn": 0.02}, "threshold_shift_V": -0.17, "largest_force_left_eV_per_angstrom": 0.884, "dopants": {"Hg": {"effective_coordination_number": 2.3, "oxygen_bond_angstrom": 2.061, "share_of_its_oxygens_on_Si": 0.25, "share_of_its_oxygens_on_Hf": 0.62}, "Sn": {"effective_coordination_number": 5.3, "oxygen_bond_angstrom": 2.039, "share_of_its_oxygens_on_Si": 0.3, "share_of_its_oxygens_on_Hf": 0.7}}, "Si_O_Si_bridges": 44, "oxygens_on_one_Si": 8, "O_O_bonds": 0}, "structure_from_the_learned_potentials": {"cell_angstrom": [10.5, 10.5, 29.0], "elements": "O Si Si O O Si Si O O Si O O O O O O Si Si O O O O O Si O O O O O Si O O Si Si Si O O O O O Si O Si O O Si O Si O O O O O O Si Si Si O Si O Si O O O O O Si Si Si O O O O O Hf O O O O O Hf O Hf O Hf O O O O Hf O O O O O Hf O Hf Hf O Hf O O Hf Hf O O O O Hf O O Hf O O Hf Hf O Hf Hf O Hf Hf O O O Hf O O O O Hf O Hf O O Hf Hf O O O O O O O O O O O O O Hg Sn Hg Sn Sn O O Hg Sn O Hg O O", "tags": "10001001011011011111001100001111101001110010110010011001110010110010011122221221212122121122222112222121121211221221121211111121211221122211111111111111111111111111", "positions_angstrom": [[0.15, 4.317, 10.928], [0.858, 0.258, 6.448], [0.683, 7.931, 6.1], [0.767, 7.976, 7.73], [0.888, 1.707, 13.004], [5.648, 7.048, 6.354], [1.409, 3.101, 6.513], [6.641, 7.224, 10.965], [6.904, 7.275, 5.302], [5.281, 0.601, 9.813], [10.222, 9.95, 12.115], [8.52, 2.298, 7.975], [0.93, 3.74, 17.699], [5.317, 0.377, 11.414], [2.857, 6.079, 7.819], [2.342, 10.164, 12.103], [2.613, 8.688, 11.461], [10.453, 2.629, 13.956], [8.248, 5.232, 11.549], [1.904, 8.705, 9.984], [10.346, 3.455, 6.254], [1.143, 9.414, 5.566], [2.318, 2.868, 10.648], [9.288, 9.295, 10.981], [4.306, 6.373, 5.698], [8.108, 4.556, 6.754], [7.948, 8.412, 7.387], [8.141, 2.042, 5.502], [7.805, 9.917, 11.168], [7.653, 2.616, 9.311], [0.345, 7.035, 15.484], [2.302, 5.466, 10.234], [5.054, 6.996, 11.147], [8.178, 8.204, 5.766], [6.609, 10.292, 12.244], [1.36, 10.481, 7.97], [1.685, 6.778, 5.572], [3.868, 1.257, 9.23], [5.836, 9.695, 9.168], [4.177, 8.368, 11.183], [8.206, 0.493, 6.056], [6.148, 6.028, 7.502], [9.22, 3.944, 11.533], [6.993, 0.261, 7.15], [2.157, 4.621, 12.719], [0.995, 0.065, 12.927], [1.627, 2.932, 8.1], [8.802, 3.104, 6.579], [9.97, 9.584, 9.521], [5.395, 8.51, 7.084], [6.852, 3.969, 9.005], [8.572, 2.758, 10.63], [4.705, 6.229, 9.757], [9.749, 0.4, 6.57], [2.838, 5.842, 6.226], [2.926, 2.629, 9.165], [8.078, 6.567, 10.649], [9.186, 7.669, 11.059], [6.639, 9.308, 7.819], [1.596, 1.596, 5.88], [1.74, 4.306, 11.211], [2.412, 4.269, 5.94], [6.185, 9.037, 13.149], [6.488, 1.59, 9.522], [9.667, 7.594, 5.576], [8.064, 9.692, 5.061], [3.48, 5.415, 9.146], [0.899, 9.18, 8.821], [7.376, 5.182, 8.071], [8.256, 6.126, 9.072], [6.029, 10.251, 15.615], [3.921, 3.877, 8.819], [4.568, 6.403, 22.128], [4.238, 8.153, 23.939], [3.089, 9.903, 23.513], [7.047, 4.653, 23.892], [8.698, 9.262, 15.2], [9.491, 8.156, 23.936], [7.089, 9.907, 21.933], [3.739, 1.42, 16.269], [0.426, 1.154, 22.406], [10.024, 9.281, 17.738], [5.682, 4.653, 22.414], [0.95, 10.006, 14.411], [3.092, 2.903, 23.51], [1.794, 4.659, 23.889], [5.695, 4.414, 20.281], [7.095, 6.397, 21.931], [4.228, 10.072, 18.077], [6.859, 8.323, 18.871], [4.565, 2.903, 22.12], [4.564, 9.906, 22.128], [9.816, 6.407, 22.123], [1.793, 1.154, 23.879], [9.49, 4.659, 23.939], [10.383, 9.757, 19.551], [0.244, 6.38, 18.311], [8.345, 6.404, 23.516], [5.68, 1.156, 22.418], [9.488, 1.149, 23.934], [8.344, 2.904, 23.521], [6.632, 6.578, 14.506], [1.84, 2.907, 21.926], [4.26, 2.992, 19.779], [3.571, 7.938, 17.187], [7.096, 2.904, 21.935], [7.739, 6.417, 18.742], [9.816, 2.908, 22.131], [0.188, 1.184, 20.297], [0.1, 8.942, 15.85], [9.81, 9.904, 22.118], [7.049, 8.153, 23.885], [9.718, 2.656, 16.826], [1.84, 9.901, 21.926], [1.844, 6.403, 21.926], [5.823, 0.896, 17.376], [9.38, 6.581, 19.762], [4.234, 1.158, 23.939], [3.771, 9.75, 20.055], [3.092, 6.402, 23.514], [1.909, 10.032, 19.243], [0.893, 5.393, 16.466], [1.966, 6.289, 19.541], [9.253, 2.911, 18.811], [9.495, 1.684, 14.885], [7.188, 1.0, 13.182], [0.431, 4.658, 22.412], [3.273, 7.81, 19.312], [1.797, 8.156, 23.883], [2.657, 5.216, 15.222], [0.569, 7.926, 20.317], [8.343, 9.903, 23.515], [7.046, 1.158, 23.894], [0.87, 3.025, 19.555], [2.757, 4.455, 19.807], [4.236, 4.649, 23.933], [0.43, 8.157, 22.408], [5.678, 8.155, 22.414], [4.69, 6.12, 12.459], [0.501, 1.184, 17.211], [2.577, 6.233, 17.517], [5.497, 8.467, 20.274], [3.934, 7.644, 15.05], [5.377, 2.666, 18.191], [6.971, 10.24, 18.432], [0.636, 3.464, 15.157], [7.617, 1.748, 16.562], [8.666, 8.494, 19.915], [5.659, 7.906, 17.139], [2.609, 2.052, 18.951], [4.763, 1.07, 20.379], [5.636, 3.488, 13.701], [5.881, 8.311, 14.99], [7.978, 5.7, 15.574], [2.368, 0.582, 17.51], [7.85, 0.51, 14.97], [9.421, 3.505, 13.068], [0.212, 4.866, 20.338], [3.277, 3.27, 15.552], [3.057, 6.276, 13.581], [9.353, 4.682, 16.524], [7.492, 3.704, 19.494], [2.034, 7.589, 12.504], [2.124, 9.216, 16.663]]}, "structure_after_r2SCAN": {"cell_angstrom": [10.5, 10.5, 29.0], "elements": "O Si Si O O Si Si O O Si O O O O O O Si Si O O O O O Si O O O O O Si O O Si Si Si O O O O O Si O Si O O Si O Si O O O O O O Si Si Si O Si O Si O O O O O Si Si Si O O O O O Hf O O O O O Hf O Hf O Hf O O O O Hf O O O O O Hf O Hf Hf O Hf O O Hf Hf O O O O Hf O O Hf O O Hf Hf O Hf Hf O Hf Hf O O O Hf O O O O Hf O Hf O O Hf Hf O O O O O O O O O O O O O Hg Sn Hg Sn Sn O O Hg Sn O Hg O O", "tags": "10001001011011011111001100001111101001110010110010011001110010110010011122221221212122121122222112222121121211221221121211111121211221122211111111111111111111111111", "positions_angstrom": [[0.078, 4.365, 10.738], [0.858, 0.258, 6.448], [0.683, 7.931, 6.1], [0.767, 7.976, 7.73], [0.964, 1.582, 12.842], [5.648, 7.048, 6.354], [1.409, 3.101, 6.513], [6.624, 7.014, 11.086], [6.904, 7.275, 5.302], [5.286, 0.56, 9.882], [10.297, 9.777, 12.171], [8.52, 2.298, 7.975], [1.304, 3.33, 17.591], [5.399, 0.285, 11.478], [2.857, 6.079, 7.819], [2.425, 10.091, 12.041], [2.641, 8.61, 11.409], [10.602, 2.483, 13.865], [8.209, 5.102, 11.6], [1.95, 8.677, 9.931], [10.346, 3.455, 6.254], [1.143, 9.414, 5.566], [2.26, 2.889, 10.635], [9.339, 9.181, 11.032], [4.306, 6.373, 5.698], [8.108, 4.556, 6.754], [7.948, 8.412, 7.387], [8.141, 2.042, 5.502], [7.842, 9.756, 11.204], [7.626, 2.59, 9.291], [1.049, 6.64, 15.106], [2.35, 5.46, 10.234], [5.0, 6.92, 11.067], [8.178, 8.204, 5.766], [6.665, 10.134, 12.304], [1.36, 10.481, 7.97], [1.685, 6.778, 5.572], [3.854, 1.22, 9.329], [5.864, 9.679, 9.192], [4.22, 8.308, 11.135], [8.206, 0.493, 6.056], [6.148, 6.028, 7.502], [9.271, 3.831, 11.49], [6.993, 0.261, 7.15], [1.891, 4.636, 12.706], [1.096, -0.052, 12.898], [1.627, 2.932, 8.1], [8.802, 3.104, 6.579], [9.984, 9.52, 9.57], [5.395, 8.51, 7.084], [6.852, 3.969, 9.005], [8.553, 2.685, 10.62], [4.744, 6.165, 9.674], [9.749, 0.4, 6.57], [2.838, 5.842, 6.226], [2.909, 2.589, 9.179], [8.093, 6.482, 10.672], [9.201, 7.547, 11.116], [6.639, 9.308, 7.819], [1.596, 1.596, 5.88], [1.663, 4.33, 11.159], [2.412, 4.269, 5.94], [6.216, 8.802, 13.122], [6.453, 1.59, 9.558], [9.667, 7.594, 5.576], [8.064, 9.692, 5.061], [3.482, 5.363, 9.102], [0.899, 9.18, 8.821], [7.376, 5.182, 8.071], [8.262, 6.092, 9.105], [6.341, 9.971, 15.601], [3.917, 3.823, 8.82], [4.899, 5.989, 21.996], [4.569, 7.739, 23.807], [3.421, 9.489, 23.381], [7.378, 4.239, 23.76], [9.089, 8.979, 15.109], [9.822, 7.742, 23.804], [7.421, 9.493, 21.801], [4.063, 1.017, 16.153], [0.757, 0.739, 22.274], [10.425, 8.812, 17.569], [6.014, 4.238, 22.282], [1.162, 9.914, 14.389], [3.424, 2.489, 23.378], [2.126, 4.245, 23.757], [6.044, 4.013, 20.148], [7.427, 5.983, 21.799], [4.529, 9.664, 17.974], [7.208, 7.971, 18.784], [4.897, 2.489, 21.988], [4.895, 9.492, 21.996], [10.148, 5.993, 21.991], [2.124, 0.739, 23.747], [9.821, 4.245, 23.807], [10.727, 9.358, 19.417], [0.577, 6.019, 18.146], [8.677, 5.99, 23.384], [6.012, 0.742, 22.285], [9.819, 0.735, 23.802], [8.675, 2.49, 23.389], [7.109, 6.514, 14.598], [2.171, 2.493, 21.794], [4.589, 2.615, 19.702], [3.832, 7.561, 17.202], [7.427, 2.49, 21.802], [8.126, 6.105, 18.449], [10.147, 2.493, 21.998], [0.525, 0.773, 20.153], [0.518, 8.563, 15.696], [10.141, 9.49, 21.986], [7.38, 7.739, 23.752], [10.016, 2.276, 16.769], [2.171, 9.486, 21.794], [2.176, 5.989, 21.794], [6.115, 0.546, 17.392], [9.71, 6.187, 19.617], [4.566, 0.744, 23.806], [4.074, 9.356, 19.991], [3.423, 5.988, 23.382], [2.223, 9.607, 19.088], [1.269, 4.978, 16.456], [2.278, 5.863, 19.495], [9.61, 2.544, 18.749], [9.661, 1.514, 14.762], [7.306, 0.758, 13.274], [0.762, 4.244, 22.28], [3.565, 7.42, 19.257], [2.128, 7.741, 23.751], [3.098, 4.756, 15.118], [0.867, 7.506, 20.17], [8.675, 9.489, 23.383], [7.378, 0.744, 23.762], [1.223, 2.61, 19.496], [3.083, 4.035, 19.714], [4.568, 4.235, 23.801], [0.761, 7.743, 22.276], [6.01, 7.741, 22.282], [4.509, 5.96, 12.347], [0.791, 0.799, 17.076], [2.926, 5.805, 17.454], [5.806, 8.073, 20.129], [4.135, 7.308, 14.973], [5.663, 2.342, 18.066], [7.336, 9.86, 18.331], [0.86, 3.23, 15.053], [7.966, 1.371, 16.584], [8.987, 8.095, 19.784], [5.906, 7.538, 17.002], [2.934, 1.644, 18.843], [5.119, 0.661, 20.197], [6.363, 5.244, 13.062], [5.976, 8.133, 15.001], [8.18, 5.351, 15.881], [2.672, 0.204, 17.404], [8.165, 0.191, 14.954], [9.57, 3.424, 13.013], [0.56, 4.498, 20.177], [3.636, 2.856, 15.499], [2.77, 6.179, 13.749], [9.694, 4.346, 16.561], [7.832, 3.301, 19.41], [2.082, 7.514, 12.441], [2.448, 8.85, 16.496]]}, "run_times": ["melt and quench of 2 cells with the learned potential PET-MAD, 64 runs (164 atoms): 2,399 to 5,592 s each on 4 vCPUs (AMD EPYC, Intel Xeon).", "r²SCAN relaxation, 123 runs (164 atoms): 128 to 1,615 s each on 16 vCPUs (AMD EPYC, Intel Xeon).", "HSE06 single point, 4 runs (164 atoms): 412 to 1,012 s each on 16 vCPUs (AMD EPYC, Intel Xeon)."]}